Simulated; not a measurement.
{"series": "A free film of a compound in the phase non-polar orthorhombic (Pbcn) with (111) faces, 5 layers of cations thick, at its crystal's own lattice, with 2 × (O replaced by 2 F) on each face of the cell", "what_changes": "the compound", "about": "These values are gathered from the members' own records, and the series may have further members that aren't given here. A pair of members is compared in the methods that have both. The methods disagree on it if two put it in opposite orders, each by more than any stated margin, and it's otherwise too close to tell if one is within that margin. Signs are counted likewise. A percentage is null where the mean size is within the margin. Agreement between methods doesn't show that they're right.", "quantities": [{"quantity": "the mean surface energy of its two faces, against free HF and H2O at 0 K, in J/m²", "methods_and_checks": ["Single points, in VASP unless another code is named, on r²SCAN+rVV10 structures that the learned potential PET-MAD searched, at 0 K with static nuclei. One-shot HSE06 is HSE06's energy and levels on r²SCAN+rVV10's orbitals, without self-consistency. It hasn't been checked against measurements. A search with twice the effort, from another seed, found a lower form, by over 0.02 J/m², in 3 of 34 films with an ending or moved ions that keep their phase. The largest gain was 0.09 J/m², or 8% of their mean surface energy. The records give the forms so found, but a film with no such start may have missed as much."], "members": [{"member": "HfO2", "note": "The bare film that its change counts from is only metastable, 0.27 J/m² over one that has left the phase, in r²SCAN+rVV10.", "r²SCAN+rVV10": -0.063, "r²SCAN": -0.235, "PBEsol": -0.178, "LDA": -0.144, "one-shot HSE06": -0.228}, {"member": "ZrO2", "note": "ZrO2's free Pbcn crystal isn't quite a minimum in r²SCAN+rVV10. The bare film that its change counts from is only metastable, 0.29 J/m² over one that has left the phase, in r²SCAN+rVV10.", "r²SCAN+rVV10": -0.159, "r²SCAN": -0.329, "PBEsol": -0.261, "LDA": -0.211, "one-shot HSE06": -0.319}, {"member": "Hf0.5Zr0.5O2", "note": "The bare film that its change counts from is only metastable, 0.29 J/m² over one that has left the phase, in r²SCAN+rVV10.", "r²SCAN+rVV10": -0.11, "r²SCAN": -0.277, "PBEsol": -0.217, "LDA": -0.178, "one-shot HSE06": -0.268}], "agreement": {"margin": 0.02, "all methods": {"on_each_member's_sign": {"agree": 3, "disagree": 0}, "on_each_pair's_order": {"agree": 3, "disagree": 0}}, "r²SCAN against r²SCAN+rVV10": {"on_each_member's_sign": {"agree": 3, "disagree": 0}, "on_each_pair's_order": {"agree": 3, "disagree": 0}, "mean_difference": -0.17, "mean_absolute_difference_as_percent_of_the_mean_size": 153.3, "mean_absolute_difference_in_changes_between_members_as_percent_of_their_mean_size": 5.2}, "PBEsol against r²SCAN+rVV10": {"on_each_member's_sign": {"agree": 3, "disagree": 0}, "on_each_pair's_order": {"agree": 3, "disagree": 0}, "mean_difference": -0.108, "mean_absolute_difference_as_percent_of_the_mean_size": 97.6, "mean_absolute_difference_in_changes_between_members_as_percent_of_their_mean_size": 13.5}, "LDA against r²SCAN+rVV10": {"on_each_member's_sign": {"agree": 3, "disagree": 0}, "on_each_pair's_order": {"agree": 3, "disagree": 0}, "mean_difference": -0.067, "mean_absolute_difference_as_percent_of_the_mean_size": 60.5, "mean_absolute_difference_in_changes_between_members_as_percent_of_their_mean_size": 30.2}, "one-shot HSE06 against r²SCAN+rVV10": {"on_each_member's_sign": {"agree": 3, "disagree": 0}, "on_each_pair's_order": {"agree": 3, "disagree": 0}, "mean_difference": -0.161, "mean_absolute_difference_as_percent_of_the_mean_size": 145.5, "mean_absolute_difference_in_changes_between_members_as_percent_of_their_mean_size": 7.3}}}, {"quantity": "the film's energy over the compound's usual crystal, against free HF and H2O at 0 K, in meV per cation", "methods_and_checks": ["Single points, in VASP unless another code is named, on r²SCAN+rVV10 structures that the learned potential PET-MAD searched, at 0 K with static nuclei. One-shot HSE06 is HSE06's energy and levels on r²SCAN+rVV10's orbitals, without self-consistency. It hasn't been checked against measurements. A search with twice the effort, from another seed, found a lower form, by over 0.02 J/m², in 3 of 34 films with an ending or moved ions that keep their phase. The largest gain was 0.09 J/m², or 8% of their mean surface energy. The records give the forms so found, but a film with no such start may have missed as much."], "members": [{"member": "HfO2", "note": "The bare film that its change counts from is only metastable, 0.27 J/m² over one that has left the phase, in r²SCAN+rVV10.", "r²SCAN+rVV10": 101.6, "r²SCAN": 22.1, "PBEsol": 79.5, "LDA": 141.6, "one-shot HSE06": -3.0}, {"member": "ZrO2", "note": "ZrO2's free Pbcn crystal isn't quite a minimum in r²SCAN+rVV10. The bare film that its change counts from is only metastable, 0.29 J/m² over one that has left the phase, in r²SCAN+rVV10.", "r²SCAN+rVV10": 94.8, "r²SCAN": 27.0, "PBEsol": 81.0, "LDA": 134.6, "one-shot HSE06": 12.6}, {"member": "Hf0.5Zr0.5O2", "note": "The bare film that its change counts from is only metastable, 0.29 J/m² over one that has left the phase, in r²SCAN+rVV10.", "r²SCAN+rVV10": 98.8, "r²SCAN": 23.7, "PBEsol": 80.6, "LDA": 140.7, "one-shot HSE06": 1.4}], "agreement": {"margin": 3.0, "all methods": {"on_each_member's_sign": {"agree": 1, "disagree": 0, "too_close_to_tell": 2}, "on_each_pair's_order": {"agree": 0, "disagree": 2, "too_close_to_tell": 1}}, "r²SCAN against r²SCAN+rVV10": {"on_each_member's_sign": {"agree": 3, "disagree": 0}, "on_each_pair's_order": {"agree": 0, "disagree": 2, "too_close_to_tell": 1}, "mean_difference": -74.1, "mean_absolute_difference_as_percent_of_the_mean_size": 75.3, "mean_absolute_difference_in_changes_between_members_as_percent_of_their_mean_size": 172.1}, "PBEsol against r²SCAN+rVV10": {"on_each_member's_sign": {"agree": 3, "disagree": 0}, "on_each_pair's_order": {"agree": 0, "disagree": 0, "too_close_to_tell": 3}, "mean_difference": -18.0, "mean_absolute_difference_as_percent_of_the_mean_size": 18.3, "mean_absolute_difference_in_changes_between_members_as_percent_of_their_mean_size": 122.1}, "LDA against r²SCAN+rVV10": {"on_each_member's_sign": {"agree": 3, "disagree": 0}, "on_each_pair's_order": {"agree": 2, "disagree": 0, "too_close_to_tell": 1}, "mean_difference": 40.6, "mean_absolute_difference_as_percent_of_the_mean_size": 41.2, "mean_absolute_difference_in_changes_between_members_as_percent_of_their_mean_size": 30.9}, "one-shot HSE06 against r²SCAN+rVV10": {"on_each_member's_sign": {"agree": 1, "disagree": 0, "too_close_to_tell": 2}, "on_each_pair's_order": {"agree": 0, "disagree": 2, "too_close_to_tell": 1}, "mean_difference": -94.7, "mean_absolute_difference_as_percent_of_the_mean_size": 96.3, "mean_absolute_difference_in_changes_between_members_as_percent_of_their_mean_size": 329.4}}}, {"quantity": "the film's gap, in eV", "methods_and_checks": ["Single points, in VASP unless another code is named, on r²SCAN+rVV10 structures that the learned potential PET-MAD searched, at 0 K with static nuclei. One-shot HSE06 is HSE06's energy and levels on r²SCAN+rVV10's orbitals, without self-consistency. The crystals' ionisation energies in HSE06, one-shot or self-consistent, against 9 from photoemission on oxides and GaN: 7% off on average (our mark is 10%), and 3 are too large in size; the changes between them are 71% off (mark 50%), and 24 of 27 go the right way. This missed our marks. A search with twice the effort, from another seed, found a lower form, by over 0.02 J/m², in 3 of 34 films with an ending or moved ions that keep their phase. The largest gain was 0.09 J/m², or 8% of their mean surface energy. The records give the forms so found, but a film with no such start may have missed as much. One-shot gaps are wider than self-consistent ones by 10% in TiO2, 32% in CeO2, and within 5% of them in our other compounds that had both."], "members": [{"member": "HfO2", "note": "The bare film that its change counts from is only metastable, 0.27 J/m² over one that has left the phase, in r²SCAN+rVV10.", "r²SCAN+rVV10": 5.31, "one-shot HSE06": 6.55}, {"member": "ZrO2", "note": "ZrO2's free Pbcn crystal isn't quite a minimum in r²SCAN+rVV10. The bare film that its change counts from is only metastable, 0.29 J/m² over one that has left the phase, in r²SCAN+rVV10.", "r²SCAN+rVV10": 5.02, "one-shot HSE06": 6.24}, {"member": "Hf0.5Zr0.5O2", "note": "The bare film that its change counts from is only metastable, 0.29 J/m² over one that has left the phase, in r²SCAN+rVV10.", "r²SCAN+rVV10": 5.06, "one-shot HSE06": 6.28}], "agreement": {"margin": 0.05, "one-shot HSE06 against r²SCAN+rVV10": {"on_each_member's_sign": {"agree": 3, "disagree": 0}, "on_each_pair's_order": {"agree": 2, "disagree": 0, "too_close_to_tell": 1}, "mean_difference": 1.23, "mean_absolute_difference_as_percent_of_the_mean_size": 23.9, "mean_absolute_difference_in_changes_between_members_as_percent_of_their_mean_size": 6.9}}}, {"quantity": "the crystal's ionisation energy through the film's faces, as their mean, in eV", "methods_and_checks": ["Single points, in VASP unless another code is named, on r²SCAN+rVV10 structures that the learned potential PET-MAD searched, at 0 K with static nuclei. One-shot HSE06 is HSE06's energy and levels on r²SCAN+rVV10's orbitals, without self-consistency. The crystals' ionisation energies in HSE06, one-shot or self-consistent, against 9 from photoemission on oxides and GaN: 7% off on average (our mark is 10%), and 3 are too large in size; the changes between them are 71% off (mark 50%), and 24 of 27 go the right way. This missed our marks. A search with twice the effort, from another seed, found a lower form, by over 0.02 J/m², in 3 of 34 films with an ending or moved ions that keep their phase. The largest gain was 0.09 J/m², or 8% of their mean surface energy. The records give the forms so found, but a film with no such start may have missed as much. One-shot gaps are wider than self-consistent ones by 10% in TiO2, 32% in CeO2, and within 5% of them in our other compounds that had both."], "members": [{"member": "HfO2", "note": "The bare film that its change counts from is only metastable, 0.27 J/m² over one that has left the phase, in r²SCAN+rVV10.", "r²SCAN+rVV10": 9.19, "one-shot HSE06": 9.93}, {"member": "ZrO2", "note": "ZrO2's free Pbcn crystal isn't quite a minimum in r²SCAN+rVV10. The bare film that its change counts from is only metastable, 0.29 J/m² over one that has left the phase, in r²SCAN+rVV10.", "r²SCAN+rVV10": 8.98, "one-shot HSE06": 9.73}, {"member": "Hf0.5Zr0.5O2", "note": "The bare film that its change counts from is only metastable, 0.29 J/m² over one that has left the phase, in r²SCAN+rVV10.", "r²SCAN+rVV10": 9.12, "one-shot HSE06": 9.88}], "agreement": {"margin": 0.05, "one-shot HSE06 against r²SCAN+rVV10": {"on_each_member's_sign": {"agree": 3, "disagree": 0}, "on_each_pair's_order": {"agree": 2, "disagree": 0, "too_close_to_tell": 1}, "mean_difference": 0.75, "mean_absolute_difference_as_percent_of_the_mean_size": 8.2, "mean_absolute_difference_in_changes_between_members_as_percent_of_their_mean_size": 9.5}}}, {"quantity": "the energy of the change from the bare film, against free HF and H2O at 0 K, in eV for each (O replaced by 2 F)", "methods_and_checks": ["Single points, in VASP unless another code is named, on r²SCAN+rVV10 structures that the learned potential PET-MAD searched, at 0 K with static nuclei. One-shot HSE06 is HSE06's energy and levels on r²SCAN+rVV10's orbitals, without self-consistency. It hasn't been checked against measurements. A search with twice the effort, from another seed, found a lower form, by over 0.02 J/m², in 3 of 34 films with an ending or moved ions that keep their phase. The largest gain was 0.09 J/m², or 8% of their mean surface energy. The records give the forms so found, but a film with no such start may have missed as much."], "members": [{"member": "HfO2", "note": "The bare film that its change counts from is only metastable, 0.27 J/m² over one that has left the phase, in r²SCAN+rVV10.", "r²SCAN+rVV10": -2.657, "r²SCAN": -2.587, "PBEsol": -2.327, "LDA": -2.576, "one-shot HSE06": -2.377}, {"member": "ZrO2", "note": "ZrO2's free Pbcn crystal isn't quite a minimum in r²SCAN+rVV10. The bare film that its change counts from is only metastable, 0.29 J/m² over one that has left the phase, in r²SCAN+rVV10.", "r²SCAN+rVV10": -2.547, "r²SCAN": -2.485, "PBEsol": -2.259, "LDA": -2.504, "one-shot HSE06": -2.314}, {"member": "Hf0.5Zr0.5O2", "note": "The bare film that its change counts from is only metastable, 0.29 J/m² over one that has left the phase, in r²SCAN+rVV10.", "r²SCAN+rVV10": -2.6, "r²SCAN": -2.534, "PBEsol": -2.291, "LDA": -2.537, "one-shot HSE06": -2.348}], "agreement": {"margin": 0.03, "all methods": {"on_each_member's_sign": {"agree": 3, "disagree": 0}, "on_each_pair's_order": {"agree": 2, "disagree": 0, "too_close_to_tell": 1}}, "r²SCAN against r²SCAN+rVV10": {"on_each_member's_sign": {"agree": 3, "disagree": 0}, "on_each_pair's_order": {"agree": 3, "disagree": 0}, "mean_difference": 0.066, "mean_absolute_difference_as_percent_of_the_mean_size": 2.5, "mean_absolute_difference_in_changes_between_members_as_percent_of_their_mean_size": 7.3}, "PBEsol against r²SCAN+rVV10": {"on_each_member's_sign": {"agree": 3, "disagree": 0}, "on_each_pair's_order": {"agree": 3, "disagree": 0}, "mean_difference": 0.309, "mean_absolute_difference_as_percent_of_the_mean_size": 11.9, "mean_absolute_difference_in_changes_between_members_as_percent_of_their_mean_size": 38.2}, "LDA against r²SCAN+rVV10": {"on_each_member's_sign": {"agree": 3, "disagree": 0}, "on_each_pair's_order": {"agree": 3, "disagree": 0}, "mean_difference": 0.0623, "mean_absolute_difference_as_percent_of_the_mean_size": 2.4, "mean_absolute_difference_in_changes_between_members_as_percent_of_their_mean_size": 34.5}, "one-shot HSE06 against r²SCAN+rVV10": {"on_each_member's_sign": {"agree": 3, "disagree": 0}, "on_each_pair's_order": {"agree": 2, "disagree": 0, "too_close_to_tell": 1}, "mean_difference": 0.255, "mean_absolute_difference_as_percent_of_the_mean_size": 9.8, "mean_absolute_difference_in_changes_between_members_as_percent_of_their_mean_size": 42.7}}}, {"quantity": "the mean surface stress, in N/m", "methods_and_checks": ["Single points, in VASP unless another code is named, on r²SCAN+rVV10 structures that the learned potential PET-MAD searched, at 0 K with static nuclei. One-shot HSE06 is HSE06's energy and levels on r²SCAN+rVV10's orbitals, without self-consistency. It hasn't been checked against measurements. A search with twice the effort, from another seed, found a lower form, by over 0.02 J/m², in 3 of 34 films with an ending or moved ions that keep their phase. The largest gain was 0.09 J/m², or 8% of their mean surface energy. The records give the forms so found, but a film with no such start may have missed as much."], "members": [{"member": "HfO2", "note": "The bare film that its change counts from is only metastable, 0.27 J/m² over one that has left the phase, in r²SCAN+rVV10.", "r²SCAN+rVV10": 0.69}, {"member": "ZrO2", "note": "ZrO2's free Pbcn crystal isn't quite a minimum in r²SCAN+rVV10. The bare film that its change counts from is only metastable, 0.29 J/m² over one that has left the phase, in r²SCAN+rVV10.", "r²SCAN+rVV10": 0.93}, {"member": "Hf0.5Zr0.5O2", "note": "The bare film that its change counts from is only metastable, 0.29 J/m² over one that has left the phase, in r²SCAN+rVV10.", "r²SCAN+rVV10": 0.75}]}]}